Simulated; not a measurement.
{"formula": "Ca4Ti3O10", "space_group": "Pbca", "property": "relaxed structure and formation energy", "method": {"name": "r²SCAN", "program": "dft", "known_error": "On oxides and halides in our tests, it missed measured formation enthalpies by 0.07 eV per atom and volumes by 1% on average. Its competing phases and elements may have used any of our builds. Put on one zero, their energies agreed within 0.13 meV per atom in nine of ten, but about one magnetic run in fifty ended in another state."}, "notes": ["A learned potential took the relaxation's first steps, and DFT finished it. No distortion of lower symmetry was looked for, except any that an order of spins or orbitals brings, so the crystal may be unstable against one.", "The hull is built from a list of measured and predicted phases of these elements, in the same method. Most of those were relaxed by a learned potential and then loosely by DFT, which in a few left the potential's cell as it was.", "In our tests the cohesive energies of 22 transition metals missed by 0.4 eV per atom on average, and a compound carries its elements' errors in proportion.", "A label such as Ca1 counts that element's sites, in the structure's order.", "The formation energy is relative to fcc Ca, ω-Ti (lower in r²SCAN than its usual form) and O₂ molecules.", "The gap in r²SCAN is typically 20 to 30% too narrow, by our tests."], "structure": {"cell": {"a": 5.392, "b": 5.453, "c": 27.007}, "sites": [["Ca", "8c", 0.0056, 0.0391, 0.4304], ["Ca", "8c", 0.0073, 0.5408, 0.7949], ["Ti", "4a", 0, 0, 0], ["Ti", "8c", 0.0005, 0.0082, 0.8578], ["O", "8c", 0.0644, 0.5193, 0.2877], ["O", "8c", 0.0736, 0.5175, 0.5704], ["O", "8c", 0.2104, 0.7125, 0.1512], ["O", "8c", 0.2107, 0.7081, 0.8692], ["O", "8c", 0.2093, 0.7095, 0.9891]], "relaxed_in": "r²SCAN", "before_relaxation": {"source": "a calculated one from the Materials Project", "space_group": "Pbca", "cell": {"a": 5.445, "b": 5.528, "c": 27.179}, "sites": [["Ca", "8c", 0.0055, 0.0402, 0.4306], ["Ca", "8c", 0.0071, 0.5459, 0.7948], ["Ti", "4a", 0, 0, 0], ["Ti", "8c", 0.0017, 0.0133, 0.8574], ["O", "8c", 0.0687, 0.5231, 0.2875], ["O", "8c", 0.0755, 0.518, 0.5706], ["O", "8c", 0.209, 0.7135, 0.1522], ["O", "8c", 0.2099, 0.7044, 0.8694], ["O", "8c", 0.2097, 0.7099, 0.9889]]}}, "values": {"formation_energy_eV_per_atom": -3.415, "energy_above_hull_meV_per_atom": 7, "cohesive_energy_eV_per_atom": 6.4, "band_gap_eV": 2.87, "gap_is_direct": false, "least_direct_gap_eV": 2.91, "density_g_per_cm3": 3.88, "volume_Å3_per_atom": 11.68, "magnetic_order": "none", "dimensions_of_bonding": 3, "is_polar": false, "nearest_neighbours_Å": {"Ti–O": 1.92, "Ca–O": 2.29}, "neighbours": {"Ca1": "10 O (8 at 2.35 to 2.67 and 2 at 3.07 to 3.08 Å) [2 more O at 3.24 to 3.25 Å]", "Ca2": "9 O (6 at 2.29 to 2.55 and 3 at 3.08 to 3.11 Å) and 1 Ti at 3.06 Å", "Ti1 and Ti2": "6 O at 1.92 to 2.01 Å [TiO₆ octahedron]", "O1": "1 Ti at 1.93 Å and 5 Ca (3 at 2.29 to 2.43 and 2 at 3.08 to 3.11 Å)", "O2": "2 Ti at 1.95 and 1.98 Å (156° apart) and 4 Ca (2 at 2.35 to 2.46 and 2 at 3.07 to 3.08 Å)", "O3, O4 and O5": "2 Ti at 1.92 to 2.01 Å (153 to 159° apart) and 3 Ca at 2.32 to 2.67 Å"}, "shortest_distances_of_other_pairs_Å": {"Ca–Ca": 3.63, "Ti–Ti": 3.83}, "lowest_mixture_of_other_formulas": [{"formula": "CaTiO3", "space_group": "Pnma", "share_of_atoms": 0.588, "formation_energy_eV_per_atom": -3.447, "structure_is_from": "the Materials Project"}, {"formula": "Ca2TiO4", "space_group": "Pnma", "share_of_atoms": 0.412, "formation_energy_eV_per_atom": -3.386, "structure_is_by_analogy": true}], "energy_above_that_mixture_meV_per_atom": 7}, "measured": ["Measured: formation enthalpy -5671.7 kJ/mol (298 K).", "Measured: formation enthalpy -5664.7 kJ/mol (298 K)."], "notes_on_the_results": {"notes": ["Through its 10 O, Ca1 shares faces with 3 Ca and 4 Ti, edges with 3 Ca and 4 Ti, and corners with 9 Ca. Through its 9 O, Ca2 shares faces with 5 Ca and 4 Ti, edges with 4 Ca, and corners with 7 Ca and 1 Ti. Through its 6 O, Ti1 shares faces with 4 Ca, edges with 4 Ca, and corners with 6 Ti (Ti–O–Ti 155 to 156°). Through its 6 O, Ti2 shares faces with 6 Ca, edges with 2 Ca, and corners with 1 Ca and 5 Ti (Ti–O–Ti 153 to 159°).", "Another structure of this formula, one built by analogy with a form of Sr₄Ti₃O₁₀, in space group I4/mmm, lies 44 meV per atom above the crystal.", "The relaxed crystal is itself among the listed phases, one from the Materials Project, and the Materials Project or the COD lists a sample in its space group.", "No moments survive from a start with parallel spins.", "The band gap is indirect, from a point near k = (0.46, 0.39, 0) to Γ. The least direct gap lies at Γ. Here k is in the reciprocal axes of the conventional cell."]}, "run_times": {"relaxation_and_ground_state": ["The learned potential PET-MAD, first guess at the structure, which DFT may not use (68 atoms): 17 s on 4 vCPUs (Intel Xeon).", "r²SCAN single point (68 atoms, 18 k-points, spin-polarised): 26 s on 16 vCPUs (AMD EPYC).", "r²SCAN single point (68 atoms, 50 k-points): 78 s on 4 vCPUs (AMD EPYC 9R45).", "r²SCAN relaxation (68 atoms, 18 k-points, 6 steps): 4 s on one H100 GPU.", "r²SCAN single point with band energies, 3 runs (68 atoms, 18 k-points): from 17 s (bands at 7 k-points) to 40 s (bands at 42 k-points) on 16 vCPUs, summing to 87 s.", "Together these used 36 vCPU-minutes and 4 s of an H100."]}}